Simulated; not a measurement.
{"formula": "Pd6Cu2Zn", "space_group": "C2/m", "property": "electric field gradients and quadrupole couplings", "method": {"name": "r²SCAN", "program": "our DFT code", "known_error": "In our tests on 74 crystals, 83 quadrupole couplings of various elements lay typically 10% from the measured ones, and within 25% four times in five, though small ones can be far off."}, "notes": ["The gradients are for atoms at rest. Vzz is the tensor's principal value of largest size. A coupling is the size of eQVzz/h, for the isotope's tabulated quadrupole moment Q (Stone, IAEA, INDC(NDS)-0833, 2021). A site's number counts its element's sites in the structure's order."], "caution": "Some of these results are doubtful; see the notes after them.", "values": {"sites": {"Pd1": {"Vzz_1e21_V_per_m2": 2.4, "asymmetry": 0.42, "isotope": "105Pd", "quadrupole_coupling_size_MHz": 38.2, "highest_NQR_line_MHz": 11.1}, "Pd2": {"Vzz_1e21_V_per_m2": -2.44, "asymmetry": 0.15, "isotope": "105Pd", "quadrupole_coupling_size_MHz": 38.9, "highest_NQR_line_MHz": 11.6}, "Pd3": {"Vzz_1e21_V_per_m2": 2.14, "asymmetry": 0.5, "isotope": "105Pd", "quadrupole_coupling_size_MHz": 34.2, "highest_NQR_line_MHz": 9.82}, "Cu": {"Vzz_1e21_V_per_m2": -0.68, "asymmetry": 0.29, "Vzz_axis": "at 48° to its shortest bond (to Pd)", "isotope": "63Cu", "quadrupole_coupling_size_MHz": 3.59, "highest_NQR_line_MHz": 1.82}, "Zn": {"Vzz_1e21_V_per_m2": -1.96, "asymmetry": 0.59, "isotope": "67Zn", "quadrupole_coupling_size_MHz": 5.79, "highest_NQR_line_MHz": 1.64}}}, "structure": {"cell": {"a": 8.28, "b": 3.922, "c": 7.997, "beta": 103.62}, "sites": [["Pd", "4i", 0.0023, 0, 0.323], ["Pd", "4i", 0.3335, 0, 0.4443], ["Pd", "4i", 0.3381, 0, 0.1036], ["Cu", "4i", 0.3268, 0, 0.774], ["Zn", "2a", 0, 0, 0]], "relaxed_in": "r²SCAN", "starting_structure": "a calculated one from the Alexandria database"}, "ground_state": {"method": "r²SCAN", "program": "our DFT code", "energy_above_hull_meV_per_atom": 25, "magnetic_order": "none"}, "notes_on_the_results": {"notes": ["By Löwdin's projections, Cu's d orbitals hold 9.78 electrons, and dxy + dx²−y² − (dxz + dyz)/2 − dz² is +0.01, with z along the axis of Vzz. These counts move charge from anions to cations, so they compare only between sites with like neighbours, and to about 0.03 electron. A positive imbalance makes Vzz more positive, but uneven p orbitals, which aren't counted, often outweigh it.", "The gradient at Pd1, Pd2 and Pd3 is what is left of large parts that cancel. In our repeats of gradients over 0.3 × 10²¹ V/m² that passed our other checks, our DFT code's and VASP's sizes differed by over a quarter at 3 of 36 sites of Pd and 12 of 55 of Pt.", "At Pd1, Pd2, Pd3 and Zn, a coarser mesh of k-points may change the gradient by up to a quarter, or by 0.04 × 10²¹ V/m² where it is small.", "The remaining notes are on the crystal's structure and ground state.", "Another structure of this formula, one from Alexandria in space group Fmmm, lies 16 meV per atom below the crystal."]}, "run_times": {"this_property": ["Our DFT code, r²SCAN single point with electric field gradients, 2 runs (9 atoms): 36 s (1,536 k-points) and 97 s (3,456 k-points) on 16 vCPUs (Intel Xeon).", "Our DFT code, r²SCAN single point (9 atoms, 768 k-points): 36 s on 16 vCPUs (Intel Xeon).", "Together these used 45 vCPU-minutes."]}}